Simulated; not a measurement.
{"formula": "Cs3UI2Cl6", "space_group": "C2/m", "property": "band gap", "method": {"name": "HSE06, without phonons or spin–orbit coupling", "program": "dft", "known_error": "We have no test on such magnets, and in our tests on four magnetic dioxides of actinides HSE06 missed the measured gap by 0.3 eV on average."}, "notes": ["The least direct gap is taken within one spin.", "HSE06 with spin–orbit coupling isn't set up here for magnets.", "Spin–orbit coupling, which is left out, splits a partly filled f shell, and may change this gap markedly.", "Coordinates of k are in the reciprocal axes of the conventional cell.", "The remaining notes are on the crystal's structure and ground state.", "The ground state's moments on uranium are the spins alone, without the orbital moments that spin–orbit coupling brings. The real moments on uranium, and their order, may be quite different, or they may vanish.", "The ground state's two gaps alone don't show whether spin–orbit coupling has inverted the bands.", "r²SCAN+U can choose the wrong magnetic order, or give one to a crystal that really has none."], "caution": "The crystal's structure or ground state is in some doubt; see the notes after the results.", "values": {"band_gap_eV": 1.69, "gap_type": "indirect, but nearly direct", "valence_top_at": "Γ", "conduction_bottom_at": "zone-boundary point k = (1, 0, 0)", "least_direct_gap_eV": 1.71, "least_direct_gap_at": "zone-boundary point k = (1, 0, 0)", "band_gap_with_spin_orbit_eV": null, "sizes_of_the_largest_moments_within_atomic_spheres_μB": {"U": 1.07}}, "structure": {"cell": {"a": 18.478, "b": 9.639, "c": 5.921, "beta": 89.32}, "sites": [["Cs", "2a", 0, 0, 0], ["Cs", "4f", 0.25, 0.25, 0.5], ["U", "2d", 0, 0.5, 0.5], ["I", "4i", 0.2011, 0, 0.988], ["Cl", "4i", 0.3902, 0, 0.2516], ["Cl", "8j", 0.0618, 0.3105, 0.2669]], "relaxed_in": "r²SCAN+U (U = 1 eV on uranium)", "starting_structure": "a calculated one from the Alexandria database"}, "ground_state": {"method": "r²SCAN+U", "program": "dft", "energy_above_hull_meV_per_atom": 98, "band_gap_eV": 0.87, "band_gap_with_spin_orbit_eV": 0.5, "magnetic_order": "ferromagnetic", "kind_of_order_is_decided_in_this_method": false}, "notes_on_the_results": {"notes": ["Both edges belong to the majority spin.", "The remaining notes are on the crystal's structure and ground state.", "The magnetic order is undecided, since the lowest states are too close to rank with confidence."]}, "run_times": {"this_property": ["HSE06 single point with band energies (12 atoms, 18 k-points, bands at 5 k-points, spin-polarised): 6.6 min on 16 vCPUs (Intel Xeon).", "HSE06 single point with band energies (12 atoms, 18 k-points, bands at 5 k-points, spin-polarised): 4.6 min on 32 vCPUs (Intel Xeon).", "PBEsol+U single point, 2 runs (12 atoms, 9 k-points, spin-polarised): 30 s each on 4 vCPUs (Intel Xeon).", "PBEsol+U search for the lowest filling of the orbitals (12 atoms, 9 k-points, spin-polarised, light settings): 3.5 min on 4 vCPUs (Intel Xeon).", "Together these used 4.5 vCPU-hours."]}}